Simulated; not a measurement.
{"property": "hyperfine couplings of a paramagnetic defect, as ESR and ENDOR would see them", "host": "4H-SiC", "formula": "SiC", "defect": "Sc on a site of Si", "symbol": "Sc_Si", "charge": 0, "spin_S": "1/2", "lies_on": "the quasi-cubic site of Si", "method": "Every coupling is calculated by DFT, and not measured, in the plane-wave PAW program VASP 6.6.1 (a patched build), with the tensors as in Szász, Hornos, Marsman and Gali (Phys. Rev. B 88, 075202). Each is under its method's name: the screened hybrid HSE06; DD-PBE0, an unscreened hybrid with a share of 1/ε∞ = 0.151 of exact exchange (with ε∞ from r²SCAN in our DFT code); the meta-GGA r²SCAN; or the GGA PBEsol. With less exact exchange a trapped carrier tends to spread further. The cell has 160 sites, on r²SCAN's lattice from our DFT code, with the Γ point alone, a cutoff of 400 eV and the PAW files C, Sc_sv and Si_GW. The starting structure and the spin came from an earlier search over sites, shapes and spins, in r²SCAN and HSE06 in our DFT code. HSE06 relaxed it at that spin, aiming at forces under 0.05 eV/Å. Each method was then made self-consistent at that one structure and spin, from HSE06's orbitals. To show the one k-point's error, which is probably smaller in the hybrids, PBEsol was also run on a 2×2×2 Monkhorst–Pack mesh. The contact term includes VASP's perturbative term for the core's polarisation at C and Sc, which VASP finds with a GGA's potential in every method. It leaves out the frozen core's polarisation at Si. The calculation is scalar-relativistic, with no spin–orbit coupling, and so has no g shift and no orbital term. It has no vibrations either. Nuclear spins, moments and abundances are from EasySpin's table, after Stone (IAEA INDC(NDS)-0658 and 0650).", "lab_check": "For nuclei other than transition-metal guests' own, the method passed its check against 73 measured couplings of 45 centres: HSE06's median error in a coupling's size was 7%, with 65 within 30%. DD-PBE0's was 7%, r²SCAN's 10% and PBEsol's 19%. HSE06's median error in 16 measured quadrupole couplings' sizes was 8%, and 58 of 71 centres had the point group of their source's model. Signs weren't checked, and many of the measured values were read from abstracts or from others' tables. Another 8 measured centres have no finished calculation.", "known_error": "In tests in HSE06 on a few centres, the largest coupling of the atom with the most spin changed by up to 7% in a cell twice as large (5 centres, in SiC, AlN, Si₃N₄ and HfO₂), by up to 3% with a higher cutoff and finer grids (9 centres), and by under 1% when relaxed further (10). In the first two of those tests, weaker couplings changed by up to 11% and 6%. All of those were at the Γ point. For five more centres in smaller cells of InGaZnO₄, In₂O₃ and ZnO, three of them at a mean-value point, the higher cutoff and finer grids changed none by over 4%. In narrower gaps the spin reaches further, and the errors are larger: for Se⁺ in Si, in PBEsol, 512 sites on a mesh changed the nearest Si's coupling by about 20%, and a weaker one by over a factor of two. Each PAW file was tested on a few small radicals or free ions, against all-electron X2C in PySCF in the same functional, with the coupling's operator by our own code. Each isotope below has VASP's error in a for the worst test with s-like spin, and for the worst with pure p or d spin, whose a comes from polarisation alone, where there was such a test. Those errors are percentages of the all-electron HSE06 value, and a positive one lies on the side away from zero. With p or d spin, much of r²SCAN's and PBEsol's difference from HSE06 in a is this error in the core's treatment, so b and the atoms' spins compare the functionals more fairly. The field gradients weren't tested in that way. Quadrupole couplings of B, Zn, Ga, Ge and In may be somewhat off. Searching 61 defects again, with three times the random moves, found a lower state at 7 of their 183 stable charges (4%).", "definitions": "Couplings are for H = S·A·I, with the state's whole spin S, and include the sign of the isotope's magnetic moment. The isotropic part a is the contact term. The axial part b is half of the dipolar principal value of largest size, so an axial tensor has a + 2b along its axis and a − b across it. At g = 2, 28.0 MHz splits a line by 1 mT. Vzz is the electric field gradient's principal value of largest size, and η is |Vxx − Vyy|/|Vzz|. In the methods other than HSE06, b and Vzz are from the principal values whose axes lie nearest to HSE06's. An atom's spin is the net spin, in electrons, of all the space that is nearer to it than to any other atom, so a vacancy's is shared among its neighbours. The parts by angular momentum are those within its PAW sphere, which misses much of a diffuse orbital and can take in some of a neighbour's. Places are in Å from the defect's middle. They and the axes are in the Cartesian frame of the primitive cell below. A small v is a vacancy.", "structure_in_HSE06": {"in_words": "One Sc lies on a 4-fold site of Si, with 4 C at 2.10 to 2.16 Å.", "atoms_as_element_x_y_z_spin": ["Sc 0.00 0.00 0.00 0.10", "C 1.72 -1.07 -0.56 0.04", "C -1.73 -1.06 -0.56 0.04", "C -0.01 -0.06 2.15 0.00", "C -0.01 2.07 -0.61 0.52"]}, "spin_on_all_atoms_by_element": {"HSE06": {"C": 0.88, "Sc": 0.1, "Si": 0.02}, "DD-PBE0": {"C": 0.87, "Sc": 0.1, "Si": 0.03}, "r²SCAN": {"C": 0.88, "Sc": 0.1, "Si": 0.02}, "PBEsol": {"C": 0.84, "Sc": 0.1, "Si": 0.06}, "PBEsol on the mesh": {"C": 0.84, "Sc": 0.1, "Si": 0.06}}, "isotopes": {"⁴⁵Sc": {"I": "7/2", "γ/2π_MHz/T": 10.359, "Q_barn": -0.22, "natural_abundance_percent": 100.0, "tests_on_radicals": {"with pure d spin": {"all_electron_a_in_HSE06_MHz": -230, "VASP's_error_percent": {"HSE06": 3, "r²SCAN": -24, "PBEsol": 4}}, "with s-like spin": {"all_electron_a_in_HSE06_MHz": 1569, "VASP's_error_percent": {"HSE06": -4, "r²SCAN": 1, "PBEsol": -4}}, "VASP's_error_in_b_in_HSE06_percent": 13}}, "¹³C": {"I": "1/2", "γ/2π_MHz/T": 10.708, "natural_abundance_percent": 1.07, "tests_on_radicals": {"with s-like spin": {"all_electron_a_in_HSE06_MHz": 288, "VASP's_error_percent": {"HSE06": 1, "r²SCAN": 9, "PBEsol": 5}}, "with pure p spin": {"all_electron_a_in_HSE06_MHz": 83.2, "VASP's_error_percent": {"HSE06": 5, "r²SCAN": 40, "PBEsol": 19}}, "VASP's_error_in_b_in_HSE06_percent": 3}}, "²⁹Si": {"I": "1/2", "γ/2π_MHz/T": -8.465, "natural_abundance_percent": 4.6832, "tests_on_radicals": {"with s-like spin": {"all_electron_a_in_HSE06_MHz": -416, "VASP's_error_percent": {"HSE06": 1, "r²SCAN": -5, "PBEsol": 2}}, "with pure p spin": {"all_electron_a_in_HSE06_MHz": -145, "VASP's_error_percent": {"HSE06": 3, "r²SCAN": -15, "PBEsol": 8}}, "VASP's_error_in_b_in_HSE06_percent": -1}}}, "about_the_shells": "No symmetry was imposed on the runs. The approximate point group has those of the crystal's operations that keep the nearby atoms within 0.07 Å (0.2 Å in a flexible network, if its bonds match), and the main spins and their couplings within 15%, in HSE06 or on a mesh if one was run. Spins and tensors are averaged over it, since the supercell and its k-point often have less symmetry than the defect. Where they split like nuclei by more than that, the group found is too low. A shell is the nuclei of one element that lie about as far from the defect's middle and whose principal values match within about 5% of the largest, by symmetry or by chance. Its values are their mean, and its place, neighbours and axis are those of one of them. Only the defect's own atoms, those with the most spin and the most strongly coupled are given, and none that lies nearly as close to the defect's image in the next cell. The values are for one frozen structure, whose spin can be gathered on fewer atoms than ESR finds. A real centre that hops or tunnels between like distortions shows their average, and one on another of the host's sites may differ.", "approximate_point_group": "Cs", "shells": [{"nucleus": "⁴⁵Sc", "count": 1, "role": "the defect's own", "place_Å": "0.00 0.00 0.00", "from_the_nearest_atom_with_the_most_spin_Å": 2.16, "neighbours": "4 C at 2.10 to 2.16 Å", "spin_on_each_atom": {"HSE06": 0.101, "DD-PBE0": 0.101, "r²SCAN": 0.104, "PBEsol": 0.098, "PBEsol on the mesh": 0.097}, "spin_in_its_sphere_in_HSE06": {"s": 0.002, "p": 0.031, "d": 0.102}, "isotropic_a_MHz": {"PBEsol": -13.6}, "core's_part_of_a_in_HSE06_MHz": -16.1, "axial_b_MHz": {"HSE06": 31.4, "DD-PBE0": 29.3, "r²SCAN": 29.2, "PBEsol": 22.4, "PBEsol on the mesh": 22.0}, "principal_values_in_HSE06_MHz": [77.3, -20.8, -13.2], "axis_of_b_in_HSE06": "0.00 0.98 -0.19", "quadrupole_coupling_eQVzz/h_MHz": {"HSE06": -15.3, "DD-PBE0": -13.5, "r²SCAN": -12.7, "PBEsol": -8.32, "PBEsol on the mesh": -8.51}, "η_in_HSE06": 0.63}, {"nucleus": "¹³C", "count": 1, "role": "the one with the most spin in HSE06", "place_Å": "-0.01 2.07 -0.61", "neighbours": "3 Si at 1.86 to 1.88 Å and 1 Sc at 2.16 Å", "spin_on_each_atom": {"HSE06": 0.524, "DD-PBE0": 0.462, "r²SCAN": 0.468, "PBEsol": 0.327, "PBEsol on the mesh": 0.338}, "spin_in_its_sphere_in_HSE06": {"s": 0.017, "p": 0.284}, "isotropic_a_MHz": {"HSE06": 53.5, "DD-PBE0": 43.9, "r²SCAN": 78.2, "PBEsol": 29.8, "PBEsol on the mesh": 30.0}, "core's_part_of_a_in_HSE06_MHz": -58.1, "axial_b_MHz": {"HSE06": 50.2, "DD-PBE0": 44.7, "r²SCAN": 46.4, "PBEsol": 31.1, "PBEsol on the mesh": 32.0}, "principal_values_in_HSE06_MHz": [154, 3.32, 3.18], "axis_of_b_in_HSE06": "0.00 0.95 -0.30"}, {"nucleus": "²⁹Si", "count": 3, "place_Å": "1.59 2.66 0.15", "from_the_nearest_atom_with_the_most_spin_Å": 1.87, "neighbours": "4 C at 1.87 to 1.88 Å", "spin_on_each_atom": {"HSE06": 0.001, "DD-PBE0": 0.003, "r²SCAN": 0.0, "PBEsol": 0.006, "PBEsol on the mesh": 0.006}, "spin_in_its_sphere_in_HSE06": {"s": -0.003, "p": -0.006, "d": 0.009}, "isotropic_a_MHz": {"HSE06": 27.1, "DD-PBE0": 22.9, "r²SCAN": 23.3, "PBEsol": 13.9, "PBEsol on the mesh": 14.1}, "axial_b_MHz": {"HSE06": -0.67, "DD-PBE0": -0.76, "r²SCAN": -0.74, "PBEsol": -0.81, "PBEsol on the mesh": -0.82}, "principal_values_in_HSE06_MHz": [28.4, 27.1, 25.7]}, {"nucleus": "¹³C", "count": 2, "place_Å": "1.55 4.41 -0.50", "from_the_nearest_atom_with_the_most_spin_Å": 2.82, "neighbours": "4 Si at 1.87 to 1.90 Å", "spin_on_each_atom": {"HSE06": 0.068, "DD-PBE0": 0.068, "r²SCAN": 0.068, "PBEsol": 0.064, "PBEsol on the mesh": 0.061}, "spin_in_its_sphere_in_HSE06": {"s": 0.003, "p": 0.042}, "isotropic_a_MHz": {"HSE06": 11.9, "DD-PBE0": 9.33, "r²SCAN": 14.7, "PBEsol": 6.11, "PBEsol on the mesh": 6.85}, "core's_part_of_a_in_HSE06_MHz": -8.48, "axial_b_MHz": {"HSE06": 7.76, "DD-PBE0": 7.73, "r²SCAN": 7.81, "PBEsol": 6.96, "PBEsol on the mesh": 6.59}, "principal_values_in_HSE06_MHz": [27.4, 4.23, 4.08], "axis_of_b_in_HSE06": "0.36 0.93 -0.05"}, {"nucleus": "¹³C", "count": 2, "place_Å": "-1.73 -1.06 -0.56", "from_the_nearest_atom_with_the_most_spin_Å": 3.57, "neighbours": "3 Si at 1.83 to 1.84 Å and 1 Sc at 2.11 Å", "spin_on_each_atom": {"HSE06": 0.035, "DD-PBE0": 0.045, "r²SCAN": 0.044, "PBEsol": 0.052, "PBEsol on the mesh": 0.056}, "spin_in_its_sphere_in_HSE06": {"s": 0.001, "p": 0.02}, "isotropic_a_MHz": {"HSE06": 2.38, "DD-PBE0": 2.36, "r²SCAN": 4.53, "PBEsol": 2.32, "PBEsol on the mesh": 2.88}, "core's_part_of_a_in_HSE06_MHz": -4.21, "axial_b_MHz": {"HSE06": 3.89, "DD-PBE0": 4.81, "r²SCAN": 4.75, "PBEsol": 5.34, "PBEsol on the mesh": 5.46}, "principal_values_in_HSE06_MHz": [10.2, -1.69, -1.33], "axis_of_b_in_HSE06": "0.79 0.53 0.30"}, {"nucleus": "¹³C", "count": 1, "place_Å": "-0.01 -0.06 -2.96", "from_the_nearest_atom_with_the_most_spin_Å": 3.18, "neighbours": "4 Si at 1.90 to 1.93 Å", "spin_on_each_atom": {"HSE06": 0.03, "DD-PBE0": 0.033, "r²SCAN": 0.034, "PBEsol": 0.037, "PBEsol on the mesh": 0.034}, "spin_in_its_sphere_in_HSE06": {"s": 0.001, "p": 0.019}, "isotropic_a_MHz": {"HSE06": 2.26, "DD-PBE0": 1.38, "r²SCAN": 4.39, "PBEsol": 1.06, "PBEsol on the mesh": 2.44}, "core's_part_of_a_in_HSE06_MHz": -3.94, "axial_b_MHz": {"HSE06": 3.41, "DD-PBE0": 3.62, "r²SCAN": 3.68, "PBEsol": 3.84, "PBEsol on the mesh": 3.01}, "principal_values_in_HSE06_MHz": [9.08, -1.28, -1.01], "axis_of_b_in_HSE06": "0.00 0.97 0.23"}, {"nucleus": "¹³C", "count": 2, "place_Å": "1.55 2.61 -3.04", "from_the_nearest_atom_with_the_most_spin_Å": 2.95, "neighbours": "4 Si at 1.87 to 1.89 Å", "spin_on_each_atom": {"HSE06": 0.016, "DD-PBE0": 0.017, "r²SCAN": 0.017, "PBEsol": 0.018, "PBEsol on the mesh": 0.018}, "spin_in_its_sphere_in_HSE06": {"s": 0.001, "p": 0.009}, "isotropic_a_MHz": {"HSE06": 3.01, "DD-PBE0": 2.65, "r²SCAN": 3.97, "PBEsol": 2.0, "PBEsol on the mesh": 1.94}, "core's_part_of_a_in_HSE06_MHz": -1.97, "axial_b_MHz": {"HSE06": 2.15, "DD-PBE0": 2.17, "r²SCAN": 2.24, "PBEsol": 2.12, "PBEsol on the mesh": 2.06}, "principal_values_in_HSE06_MHz": [7.3, 0.98, 0.74], "axis_of_b_in_HSE06": "0.64 0.44 -0.63"}, {"nucleus": "²⁹Si", "count": 2, "caution": "Some of these results are doubtful; see the notes after them.", "place_Å": "-3.10 5.26 0.14", "from_the_nearest_atom_with_the_most_spin_Å": 4.5, "neighbours": "4 C at 1.86 to 1.89 Å", "spin_on_each_atom": {"HSE06": 0.009, "DD-PBE0": 0.009, "r²SCAN": 0.009, "PBEsol": 0.009, "PBEsol on the mesh": 0.009}, "spin_in_its_sphere_in_HSE06": {"p": 0.006, "d": 0.003}, "isotropic_a_MHz": {"HSE06": 0.86, "DD-PBE0": 1.89, "r²SCAN": 0.71, "PBEsol": 1.81, "PBEsol on the mesh": -0.86}, "axial_b_MHz": {"HSE06": -2.5, "DD-PBE0": -2.47, "r²SCAN": -2.42, "PBEsol": -2.16, "PBEsol on the mesh": -2.08}, "principal_values_in_HSE06_MHz": [-4.13, 3.47, 3.25], "axis_of_b_in_HSE06": "0.78 -0.57 -0.25", "notes_on_the_results": {"caution": ["Between the one k-point and the mesh, PBEsol differs by over a third in this shell's largest hyperfine coupling, so every method is rough there."]}}], "agreement_between_methods": {"about": "Each is against HSE06. The overlap is 1 − Σ|s − s′|/Σ(|s| + |s′|) over all atoms, and is 1 where their spins are the same. The counts and the mean are over the shells above that have a principal value of 5 MHz or more in HSE06, and the mean is of the changes' sizes, in the principal value whose axis lies nearest to that of HSE06's largest.", "DD-PBE0": {"overlap_of_the_atoms'_spins": 0.94, "shells_with_the_same_sign_of_a": "6 of 7", "same_strongest_shell": true, "mean_change_in_the_largest_principal_value_percent": 13}, "r²SCAN": {"overlap_of_the_atoms'_spins": 0.94, "shells_with_the_same_sign_of_a": "7 of 7", "same_strongest_shell": true, "mean_change_in_the_largest_principal_value_percent": 18}, "PBEsol": {"overlap_of_the_atoms'_spins": 0.79, "shells_with_the_same_sign_of_a": "6 of 7", "same_strongest_shell": true, "mean_change_in_the_largest_principal_value_percent": 32}}, "host_crystal": {"space_group": "P6_3mc", "primitive_cell_Å": ["3.0779 0.0000 0.0000", "-1.5390 2.6655 0.0000", "0.0000 0.0000 10.0772"], "supercell_matrix": [[0, 4, 0], [2, -1, -1], [-5, -2, 0]], "nearest_image_Å": 12.3}, "run_times": ["a rough start in PBEsol or PBEsol+U, an HSE06 relaxation, and the couplings in HSE06 and then in the three other methods, and in PBEsol on a mesh, in VASP (160 atoms): 2,767 s on 16 vCPUs (Intel Xeon)."]}